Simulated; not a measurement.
{"formula": "BaLaAgTe3", "space_group": "Cmcm", "property": "surface energy and band edges", "of": {"face": "(0 1 0)", "termination": "Ba, with 2 Te at 1.57 Å beneath it as cut"}, "method": {"name": "r²SCAN+rVV10 on a slab, with HSE06 for the band edges that are marked so", "program": "dft", "known_error": "In our tests on ten faces, ionisation energies were on average 0.4 eV off in HSE06 and 0.8 in r²SCAN, and up to 1.1 and 1.7 too low (MgO), and seven faces' affinities 0.3 and 0.4 eV off on average, and up to 0.9 and 1.2; the surface energy is untested."}, "notes": ["The band edges are the crystal's own, and leave out the face's states in the gap.", "The cut parts a slightly buckled plane of atoms, and a face that ends in the whole plane can have very different values.", "The cut breaks 14.7 Ba–Te (3.46 to 4.03 Å) bonds per nm², for the two new faces together.", "The slab is bare and stoichiometric. A learned potential (PET-OMat) chose its cut and starting positions, from which r²SCAN+rVV10 relaxed it, with its middle held. A reconstruction may have been missed.", "The remaining notes are on the crystal's structure and ground state.", "r²SCAN+rVV10 puts Cu's and Ag's filled d levels too high, so such a compound's gap is typically 0.6 to 1.1 eV too narrow, and can close.", "With spin–orbit coupling a gap in r²SCAN+rVV10 is usually too narrow, so it needn't be nearer the real one than the gap without."], "values": {"surface_energy_J_per_m2": 0.56, "ionisation_energy_eV": 3.43, "electron_affinity_eV": 2.15, "ionisation_energy_hse06_eV": 3.61, "electron_affinity_hse06_eV": 2.05, "gap_at_face_eV": 1.16, "filled_surface_states_above_valence_top_eV": 0.12, "tensile_surface_stress_averaged_over_directions_N_per_m": -0.5, "outer_atoms_move_out_from_slab_middle_A": {"Ba": -0.67}}, "structure": {"cell": {"a": 4.611, "b": 15.068, "c": 11.797}, "sites": [["Ag", "4c", 0, 0.4708, 0.25], ["Ba", "4c", 0, 0.7529, 0.25], ["La", "4a", 0, 0, 0], ["Te", "4c", 0, 0.0816, 0.25], ["Te", "8f", 0, 0.357, 0.0612]], "relaxed_in": "r²SCAN+rVV10", "starting_structure": "a calculated one from the Alexandria database", "slab": {"atoms": 36, "thickness_A": 22.6, "surface_cell": {"a": 4.61, "b": 11.8, "gamma": 90.0}}}, "ground_state": {"method": "r²SCAN+rVV10", "program": "dft", "energy_above_hull_meV_per_atom": 0, "magnetic_order": "none"}, "notes_on_the_results": {"notes": ["The values leave out spin–orbit coupling, which takes the crystal's gap from 1.29 to 1.07 eV, and can move both band edges."]}, "run_times": {"this_property": ["The learned potential PET-OMat, first guess at the structure, which DFT may not use (12 atoms): 10 s on 4 vCPUs (AMD EPYC).", "The learned potential PET-OMat, screening and relaxations of candidate slabs, 3 runs (at most 128 atoms): from 58 s (1 face) to 7.6 min (14 faces) on 16 vCPUs (AMD EPYC), summing to 9.8 min.", "r²SCAN+rVV10 relaxation in a fixed cell, 6 runs (cell with vacuum): from 27 s (24 atoms, 8 k-points, 5 steps) to 80 s (72 atoms, 4 k-points, 5 steps) on 16 vCPUs (AMD EPYC), summing to 4.9 min.", "r²SCAN+rVV10 single point, 7 runs (cell with vacuum): from 15 s (36 atoms, 3 k-points) to 51 s (72 atoms, 4 k-points) on 16 vCPUs (AMD EPYC), summing to 3.6 min.", "r²SCAN+rVV10 single point, 5 runs: from 18 s (12 atoms, 32 k-points) to 52 s (24 atoms, 10 k-points, cell with vacuum) on 4 vCPUs (AMD EPYC), summing to 2.5 min.", "r²SCAN+rVV10 single point with band energies, 3 runs (cell with vacuum): from 48 s (36 atoms, 10 k-points, bands at 18 k-points) to 2.6 min (72 atoms, 4 k-points, bands at 12 k-points) on 16 vCPUs (AMD EPYC), summing to 5.5 min.", "r²SCAN+rVV10 single point with band energies, 2 runs (12 atoms, bands at 1 k-point): 11 s (24 k-points) and 14 s (48 k-points) on 4 vCPUs (AMD EPYC).", "HSE06 single point (12 atoms, 48 k-points): 19 s on 32 vCPUs (AMD EPYC).", "HSE06 single point, 3 runs (cell with vacuum): from 67 s (24 atoms, 6 k-points) to 3.4 min (48 atoms, 4 k-points) on 16 vCPUs (AMD EPYC), summing to 6.0 min.", "Together these used 8.3 vCPU-hours.", "These runs were for 3 cuts of its faces together."]}}